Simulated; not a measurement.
{"material": "amorphous Sn₄₆Ga₂₉Zn₁₆Hf₉ oxide", "family": "amorphous oxide semiconductors", "design": {"base": "Sn", "second": "Zn", "second_percent": 16, "third": "Hf", "third_percent": 9, "fourth": "Ga", "fourth_percent": 29}, "nominal_atomic_percent": {"Ga": 10.76, "Hf": 3.34, "O": 62.89, "Sn": 17.07, "Zn": 5.94}, "method": "One cell of this glass, which learned potentials quenched from the melt and DFT then relaxed. One cell's values scatter about the glass's. Springs kept the hot anions from pairing. So fast a quench leaves more disorder than a real glass has, and the composition may really crystallise or unmix. VASP then calculated the cells in r²SCAN+rVV10 at one k-point, without spin. A cell counts as relaxed if no force is over 0.15 eV/Å. A learned potential proposes how the ions follow a strain or a field, and directions in which it slides are pinned. That can leave one cell's modulus a fifth too high. The moduli are Voigt's averages, an upper bound. Neighbours are counted within 1.32 times the cation's usual distance to its three nearest anions, and their means are over the cations. The mean bond length averages each kind of bond's median. The formation energy is from the elements' crystals and molecules, whose runs had their own cutoff and k-meshes, with no correction. The electrons' responses are plain r²SCAN's. ε∞ is from our DFT code, by perturbation theory on a 3×3×3 mesh, with the cells as VASP had relaxed them. The ions' part of κ is VASP's, with Born charges from a finite field at one k-point. The spectrum is VASP's, of independent electrons on a 3×3×3 mesh, with the empty bands raised by HSE06's shift. Tauc's line is fitted where α is 30,000 to 200,000 per cm, and no gap is given where it ends well below the cells' lowest transitions. The index is at 633 nm, from our DFT code's ε∞, with that spectrum's dispersion.", "check_against_measurements": {"summary": "Against measurements on dense films and bulk glasses of oxides and oxynitrides, this method's mean error, and its root-mean-square error in a change, were: density 1% low and 5% (45 cases); Young's modulus 18% low and 21% (29 cases); index 1% high and 3% (34 cases); dielectric constant κ 3% low and 37% (76 cases); Tauc gap 13% low and 23% (31 cases, and 1 with no value). Over amorphous materials of all sorts, they were 1% high and 2% for 50 bond lengths, and 1% high and 13% for 53 coordination numbers. No formation energy or thermal conductivity was compared. Those cases had ε∞ from VASP's finite field at one k-point, so the index and κ with our DFT code's ε∞ haven't been compared with measurements.", "properties": {"density": {"bar": "met", "least_change_taken_as_resolved": "12%"}, "Young's modulus": {"bar": "missed, with an error in a change of 21% (23% among films), against a bar of 11% and 64% for predicting no change", "least_change_taken_as_resolved": "26%"}, "refractive index": {"bar": "missed, with an error in a change of 4.1% among films, against a bar of 3.5% and 19% for predicting no change", "least_change_taken_as_resolved": "7%"}, "dielectric constant κ": {"bar": "missed, with an error in a change of 37% (45% among films), against a bar of 15% and 90% for predicting no change", "least_change_taken_as_resolved": "57%"}, "mean bond length": {"bar": "missed, with an error in a change of 2.7% among films, against a bar of 2% and 22% for predicting no change", "least_change_taken_as_resolved": "4%"}, "mean coordination number": {"bar": "missed, with an error in a change of 13% (15% among films), against a bar of 10% and 69% for predicting no change", "least_change_taken_as_resolved": "17%"}}}, "atoms_in_the_cell": {"Ga": 10, "Hf": 3, "O": 61, "Sn": 17, "Zn": 6}, "density_g_per_cm3": 6.32, "youngs_modulus_gpa": 117.78, "mean_coordination": 5.333, "mean_bond_length_angstrom": 2.014, "formation_energy_ev_per_atom": -1.966, "static_dielectric_constant": 13.643, "refractive_index": 2.054, "tauc_gap_ev": 2.7, "bulk_modulus_gpa": 111.915, "shear_modulus_gpa": 44.459, "electronic_dielectric_constant": 4.052, "hse06_gap_between_levels_at_gamma_ev": 2.606, "failures": [], "structure_from_the_learned_potential": {"cubic_cell_side_angstrom": 10.688, "positions_angstrom": {"Ga": [[7.24, 8.438, 4.435], [2.336, 9.246, 0.947], [0.016, 5.72, 7.637], [9.536, 2.586, 0.488], [2.976, 5.606, 8.116], [5.336, 0.909, 4.722], [9.898, 7.873, 5.978], [4.483, 8.161, 9.398], [8.317, 2.993, 3.566], [2.632, 0.676, 6.211]], "Hf": [[5.06, 3.401, 6.427], [6.641, 8.186, 1.299], [5.399, 0.915, 8.648]], "O": [[3.229, 2.701, 9.861], [9.674, 9.834, 9.185], [9.724, 4.46, 1.073], [7.142, 4.283, 4.023], [1.911, 0.122, 0.031], [0.771, 6.188, 3.34], [2.015, 6.016, 6.223], [4.069, 5.37, 9.674], [6.091, 8.001, 8.137], [8.562, 1.173, 4.116], [1.385, 5.235, 8.912], [10.111, 7.317, 0.95], [8.639, 9.099, 6.632], [0.435, 3.845, 7.12], [2.695, 7.777, 10.569], [9.204, 5.521, 8.886], [5.49, 1.754, 10.607], [6.397, 5.017, 7.156], [0.475, 2.451, 9.971], [6.458, 1.787, 6.001], [4.342, 10.034, 9.41], [6.615, 10.027, 5.123], [3.738, 10.658, 4.735], [1.435, 1.63, 5.122], [9.571, 6.08, 6.187], [0.4, 7.659, 7.538], [8.053, 2.511, 1.793], [4.588, 5.229, 5.421], [3.781, 7.727, 5.248], [2.111, 4.077, 3.828], [3.365, 3.92, 7.423], [5.909, 2.941, 8.442], [3.711, 7.287, 7.854], [6.523, 10.221, 0.838], [3.446, 6.773, 2.725], [3.341, 1.761, 2.02], [4.896, 4.586, 1.379], [7.086, 4.668, 10.129], [2.49, 9.767, 7.165], [6.912, 6.977, 5.427], [9.977, 3.666, 4.074], [0.436, 2.421, 1.928], [5.959, 8.351, 3.13], [1.503, 1.308, 7.838], [0.699, 9.313, 1.861], [8.526, 9.219, 2.088], [8.697, 2.433, 9.431], [8.551, 3.477, 6.503], [6.041, 0.964, 2.968], [4.432, 2.591, 4.729], [4.152, 1.366, 7.191], [9.724, 1.02, 6.73], [9.415, 0.603, 0.784], [3.834, 9.624, 1.918], [9.013, 7.988, 4.245], [8.04, 8.021, 10.255], [7.11, 0.059, 8.064], [7.515, 6.381, 1.698], [0.732, 8.459, 4.905], [2.024, 4.53, 1.041], [5.181, 7.428, 0.247]], "Sn": [[2.068, 8.037, 6.416], [4.848, 0.581, 1.415], [3.419, 6.028, 0.853], [5.196, 3.774, 10.236], [8.731, 5.939, 0.14], [7.88, 3.948, 8.359], [1.744, 3.178, 8.494], [0.578, 4.376, 2.497], [10.557, 7.886, 3.022], [5.372, 6.781, 6.571], [7.959, 0.459, 6.076], [9.786, 9.317, 0.429], [2.91, 5.79, 4.402], [1.953, 2.173, 0.665], [7.899, 8.925, 8.466], [10.454, 2.636, 5.749], [7.918, 0.501, 2.172]], "Zn": [[2.772, 2.269, 3.825], [10.028, 1.097, 8.711], [6.385, 4.982, 2.465], [4.127, 8.92, 3.749], [7.973, 5.222, 5.551], [2.343, 10.562, 8.9]]}}, "structure_relaxed_by_dft": {"cubic_cell_side_angstrom": 10.667, "positions_angstrom": {"Ga": [[7.217, 8.425, 4.415], [2.332, 9.224, 0.941], [0.025, 5.705, 7.622], [9.512, 2.589, 0.474], [2.971, 5.597, 8.096], [5.31, 0.893, 4.708], [9.878, 7.863, 5.967], [4.476, 8.165, 9.383], [8.269, 2.989, 3.566], [2.61, 0.673, 6.195]], "Hf": [[5.054, 3.4, 6.397], [6.649, 8.165, 1.288], [5.391, 0.933, 8.627]], "O": [[3.241, 2.669, 9.839], [9.664, 9.811, 9.17], [9.714, 4.456, 1.072], [7.079, 4.26, 4.052], [1.845, 0.111, 0.03], [0.774, 6.183, 3.34], [2.002, 6.006, 6.226], [4.072, 5.352, 9.651], [6.083, 8.001, 8.124], [8.535, 1.158, 4.101], [1.386, 5.219, 8.912], [10.108, 7.312, 0.956], [8.612, 9.084, 6.618], [0.443, 3.831, 7.096], [2.672, 7.751, 10.533], [9.192, 5.506, 8.865], [5.521, 1.768, 10.589], [6.386, 5.016, 7.144], [0.481, 2.465, 9.959], [6.439, 1.78, 5.999], [4.335, 10.048, 9.448], [6.577, 10.003, 5.128], [3.696, 10.628, 4.709], [1.409, 1.617, 5.099], [9.555, 6.065, 6.167], [0.397, 7.656, 7.536], [8.015, 2.52, 1.78], [4.569, 5.222, 5.417], [3.778, 7.716, 5.251], [2.096, 4.057, 3.841], [3.361, 3.907, 7.402], [5.899, 2.941, 8.412], [3.702, 7.285, 7.849], [6.535, 10.19, 0.789], [3.441, 6.768, 2.725], [3.349, 1.734, 1.999], [4.877, 4.579, 1.387], [7.08, 4.664, 10.116], [2.514, 9.743, 7.169], [6.889, 6.964, 5.41], [9.935, 3.671, 4.056], [0.448, 2.406, 1.95], [5.941, 8.339, 3.106], [1.473, 1.299, 7.821], [0.717, 9.307, 1.894], [8.522, 9.205, 2.075], [8.687, 2.427, 9.391], [8.534, 3.455, 6.478], [6.019, 0.924, 2.944], [4.423, 2.59, 4.698], [4.134, 1.364, 7.169], [9.706, 1.003, 6.701], [9.409, 0.617, 0.784], [3.835, 9.593, 1.899], [8.992, 7.968, 4.232], [8.03, 7.977, 10.229], [7.096, 0.056, 8.063], [7.521, 6.365, 1.717], [0.745, 8.464, 4.897], [2.028, 4.516, 1.056], [5.166, 7.41, 0.256]], "Sn": [[2.065, 8.029, 6.412], [4.847, 0.557, 1.369], [3.414, 6.019, 0.848], [5.201, 3.773, 10.224], [8.721, 5.931, 0.138], [7.867, 3.945, 8.333], [1.75, 3.166, 8.477], [0.573, 4.366, 2.503], [10.538, 7.881, 3.023], [5.358, 6.777, 6.563], [7.934, 0.457, 6.067], [9.812, 9.321, 0.436], [2.893, 5.775, 4.396], [1.951, 2.171, 0.669], [7.894, 8.907, 8.455], [10.42, 2.631, 5.726], [7.9, 0.505, 2.155]], "Zn": [[2.76, 2.233, 3.803], [10.035, 1.086, 8.677], [6.356, 4.988, 2.487], [4.101, 8.881, 3.725], [7.959, 5.22, 5.531], [2.33, 10.548, 8.888]]}}, "run_times": ["r²SCAN response to a field in our DFT code, 4 runs (97 to 102 atoms): 29 to 41 s each on one H100."]}